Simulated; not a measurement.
{"formula": "Ti2F13", "space_group": "P-1", "property": "relaxed structure and formation energy", "method": {"name": "r²SCAN+rVV10", "program": "dft", "known_error": "On crystals of molecules or chains in our tests, it missed measured formation enthalpies by 0.07 eV per atom and volumes by 3% on average; but in 131 F-rich crystals, r²SCAN+rVV10, mostly without a U, made every volume smaller than the measured one, by 6% on average. Its competing phases and elements may have used any of our builds. Put on one zero, their energies agreed within 0.13 meV per atom in nine of ten, but about one magnetic run in fifty ended in another state."}, "notes": ["The hull is built from a list of measured and predicted phases of these elements, in the same method. Most of those were relaxed by a learned potential and then loosely by DFT, which in a few left the potential's cell as it was.", "In our tests the cohesive energies of 22 transition metals missed by 0.4 eV per atom on average, and a compound carries its elements' errors in proportion.", "A label such as F1 counts that element's sites, in the structure's order.", "Our list of phases has no other structure of this formula, so none was compared.", "DFT overbinds the F₃⁻ ion. In our test of the free ion, F⁻ and F₂ bind by 1.03 eV in CCSD(T), but by 1.76 in r²SCAN and 1.24 in HSE06. So a crystal that holds it can seem more stable than it is, by about that difference for each ion. In our tests on three salts of Br₃⁻ and I₃⁻, which are measured from the solid halogens, r²SCAN and HSE06 differed by under 0.1 eV, against 0.6 to 0.7 for those of F₃⁻.", "r²SCAN+rVV10 can give a metal moments that are too large, or that the real one lacks, and can choose the wrong order."], "caution": "Some of these results are doubtful; see the notes after them.", "values": {"formation_energy_eV_per_atom": -2.326, "energy_above_hull_meV_per_atom": 142, "cohesive_energy_eV_per_atom": 3.75, "band_gap_eV": 0.0, "states_at_fermi_level_per_eV_per_atom": 0.53, "unenhanced_sommerfeld_coefficient_mJ_per_K2_per_mol_of_atoms": 1.24, "density_g_per_cm3": 2.74, "volume_Å3_per_atom": 13.83, "magnetic_order": "ferromagnetic", "kind_of_order_is_decided_in_this_method": false, "net_moment_μB_per_formula_unit": 1.0, "dimensions_of_bonding": 1, "is_polar": false, "nearest_neighbours_Å": {"F–F": 1.38, "Ti–F": 1.75}, "neighbours": {"Ti": "6 F at 1.75 to 2.20 Å [TiF₆ octahedron, uneven bonds, angles 72 to 104°]", "F1": "2 F at 1.65 Å (180° apart)", "F2": "1 F at 1.65 Å and 1 Ti at 2.20 Å (F–F–Ti 110°)", "F3, F5 and F7": "1 Ti at 1.75 to 1.79 Å", "F4": "2 Ti at 1.98 and 2.00 Å (108° apart)", "F6": "1 F at 1.38 Å"}, "shortest_distances_of_other_pairs_Å": {"Ti–Ti": 3.21}, "lowest_mixture_of_other_formulas": [{"formula": "TiF4", "space_group": "P-42_1m", "share_of_atoms": 0.667, "formation_energy_eV_per_atom": -3.656, "structure_is_from": "our own calculations"}, {"formula": "F2", "space_group": "Cmce", "share_of_atoms": 0.333, "formation_energy_eV_per_atom": -0.092, "structure_is_from": "the Materials Project"}], "energy_above_that_mixture_meV_per_atom": 142}, "structure": {"cell": {"a": 4.959, "b": 6.098, "c": 7.604, "alpha": 67.86, "beta": 79.38, "gamma": 78.91}, "sites": [["Ti", "2i", 0.2046, 0.8227, 0.4076], ["F", "1a", 0, 0, 0], ["F", "2i", 0.0361, 0.1108, 0.1603], ["F", "2i", 0.0957, 0.6307, 0.3188], ["F", "2i", 0.1762, 0.1173, 0.4698], ["F", "2i", 0.3494, 0.6312, 0.6142], ["F", "2i", 0.3823, 0.5369, 0.052], ["F", "2i", 0.5055, 0.9093, 0.2431]], "relaxed_in": "r²SCAN+rVV10", "before_relaxation": {"source": "a calculated one from the Alexandria database", "space_group": "P-1", "cell": {"a": 5.147, "b": 6.005, "c": 7.631, "alpha": 72.51, "beta": 85.01, "gamma": 82.52}, "sites": [["Ti", "2i", 0.1977, 0.828, 0.4073], ["F", "1a", 0, 0, 0], ["F", "2i", 0.0332, 0.115, 0.1692], ["F", "2i", 0.0961, 0.6262, 0.3054], ["F", "2i", 0.1646, 0.1253, 0.4846], ["F", "2i", 0.3487, 0.6455, 0.6071], ["F", "2i", 0.3844, 0.5295, 0.0491], ["F", "2i", 0.4796, 0.9238, 0.2579]]}}, "notes_on_the_results": {"notes": ["DFT reaches this structure both by itself and after a learned potential has taken the relaxation's first steps. No distortion of lower symmetry was looked for, except any that an order of spins or orbitals brings, so the crystal may be unstable against one.", "The states at the Fermi level are averaged over about 0.1 eV. Its bands overlap so little that this average may be what gives it most of them, so they and the Sommerfeld coefficient are only rough.", "Through its 6 F, Ti shares an edge with 1 Ti.", "The strongest bonds, judged by their lengths, form chains and separate F₂ groups, and the shortest contact between those is F–F at 2.44 Å.", "The formation energy is relative to ω-Ti (lower in r²SCAN+rVV10 than its usual form) and F₂ molecules.", "The magnetic order is undecided, since the lowest states are too close to rank with confidence.", "Any gap is under 0.05 eV, as the valence and conduction bands touch or nearly do. They are at most 0.04 eV apart. The crystal's carriers and moments are those of holes in its anions' p bands. A functional without exact exchange spreads such holes too far, and so can a hybrid on the same symmetric structure. A real crystal would probably trap them, on single anions or in bonds between two, and not be a magnetic metal."]}, "run_times": {"relaxation_and_ground_state": ["The learned potential PET-MAD, first guess at the structure, which DFT may not use (15 atoms): 15 s on 4 vCPUs (Intel Xeon).", "r²SCAN+rVV10 single point, 22 runs: from 8 s (15 atoms, 48 k-points, spin-polarised) to 31 s (30 atoms, 80 k-points, spin-polarised, light settings) on 16 vCPUs (AMD EPYC), summing to 6.4 min.", "r²SCAN+rVV10 relaxation, 11 runs (spin-polarised): from 12 s (15 atoms, 90 k-points, 2 steps) to 4.3 min (30 atoms, 240 k-points, 7 steps) on 16 vCPUs (AMD EPYC), summing to 16 min.", "r²SCAN+rVV10 single point with band energies, 2 runs (15 atoms, 480 k-points, spin-polarised): 47 s (bands at 75 k-points) and 51 s (bands at 556 k-points) on 16 vCPUs (AMD EPYC).", "Together these used 6.3 vCPU-hours."]}}